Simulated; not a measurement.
{"formula": "Fr2PbBr2Cl2", "space_group": "I4/mmm", "property": "refractive index and optical absorption", "method": {"name": "r²SCAN with spin–orbit coupling, by independent particles, with the shift that would give HSE06's gap without the coupling, and without excitons, local fields or phonons", "program": "dft", "known_error": "In our tests it missed 15 measured gaps of compounds of Tl, Pb or Bi by 0.4 eV on average, mostly too low, and eight refractive indices were 4% too high."}, "notes": ["Each transition is smeared by 0.1 eV, which limits how well an onset is placed.", "If this is a halide perovskite, its gap with the coupling is far too narrow: in our tests by 0.5 eV with germanium, and in static cubic cells by 1.1 to 2.1 with tin and 1.5 with lead.", "The remaining notes are on the crystal's structure and ground state.", "Nearly all the compounds of Fr from which the hull is built are copies of like elements' compounds, so a missing competing phase is likelier than usual.", "Without spin–orbit coupling, the gap in r²SCAN+rVV10 of a halide of Tl or Pb is typically about 10% too narrow.", "With spin–orbit coupling a gap in r²SCAN+rVV10 is usually too narrow, so it needn't be nearer the real one than the gap without."], "values": {"refractive_index_at_long_wavelengths": 1.89, "electronic_permittivity": 3.57, "refractive_index_at_589_nm": 2.03, "refractive_index_at_589_nm_by_polarisation": {"across c": 2.05, "along c": 1.99}, "birefringence_at_long_wavelengths": 0.015, "birefringence_at_589_nm": 0.057, "abbe_number": null, "onset_of_direct_absorption_at_1_per_μm_eV": 2.33, "onset_above_band_gap_eV": 0.0, "onset_of_direct_absorption_at_10_per_μm_eV": 3.72, "direct_absorption_at_589_nm_per_μm": 0, "efficiency_of_an_ideal_solar_cell_0.5_μm_thick_by_direct_absorption_percent": 15.5}, "structure": {"cell": {"a": 5.619, "c": 18.225}, "sites": [["Fr", "4e", 0, 0, 0.3634], ["Pb", "2a", 0, 0, 0], ["Br", "4e", 0, 0, 0.1646], ["Cl", "4c", 0, 0.5, 0]], "relaxed_in": "r²SCAN+rVV10", "starting_structure": "a guess, made by putting other elements into another crystal's structure, with its cell estimated from like compounds, by learned potentials and a fit to DFT's volumes"}, "ground_state": {"method": "r²SCAN+rVV10", "program": "dft", "energy_above_hull_meV_per_atom": 1, "magnetic_order": "none"}, "notes_on_the_results": {"notes": ["Every transition is moved up by 0.36 eV, which without the coupling would make the least direct gap 3.25 eV, as in HSE06. The coupling narrows r²SCAN's least direct gap by 0.92 eV, to 1.97 eV, which the shift makes 2.33 eV. It narrows r²SCAN's band gap by 0.92 eV, and the same change turns the 3.25 eV in HSE06 into 2.33 eV.", "Some polarisation reaches 1 per μm at 2.33 eV, and at 2.81 eV all of them do, a spread of 0.48 eV. By axis, it is first reached at 2.33 eV across c and 2.81 eV along c.", "Up to 9 eV, the mean ε₂, smoothed by 0.1 eV, has peaks of 1.8 at 4.0 eV, 3.6 at 5.3 eV, 2.3 at 6.8 eV and 2.6 at 7.6 eV.", "The mean index rises by 0.0641 from 656 to 486 nm, for an Abbe number of 16.1, which doesn't count, since the crystal absorbs at or near those wavelengths.", "Sunlight (AM1.5G) offers 8.5 mA/cm² above the band gap of 2.33 eV, of which a film 500 nm thick on a mirror, with no reflection at its front, absorbs 8.3. With only the radiative loss of a perfect absorber with that gap, a film's efficiency would be 15.5%.", "Without the coupling, by the same functional and shift, absorption would reach 1 per μm at 3.25 eV, which is at its band gap of 3.25 eV; the spread between polarisations would be 0.90 eV; the index at 589 nm would be 1.92; the Abbe number would be 15.0; a film's efficiency would be 2.5%."]}, "run_times": {"this_property": ["r²SCAN single point, 2 runs (7 atoms): 12 s (32 k-points) and 17 s (147 k-points) on 4 vCPUs (Intel Xeon).", "r²SCAN single point with band energies, 2 runs (7 atoms, 32 k-points): 8 s (bands at 16 k-points) and 23 s (bands at 51 k-points) on 4 vCPUs (Intel Xeon).", "HSE06 single point with band energies (7 atoms, 32 k-points, bands at 1 k-point): 14 s on 16 vCPUs (Intel Xeon).", "r²SCAN+SOC single point with band energies (7 atoms, 32 k-points, with a search for the band edges over many further k-points): 42 s on 16 vCPUs (Intel Xeon).", "r²SCAN+SOC single point with independent-particle optics (7 atoms, 72 k-points, 4,608-point k-mesh for the optics, 98 empty bands): 25 min on 16 vCPUs (AMD EPYC).", "r²SCAN single point with independent-particle optics (7 atoms, 72 k-points, 4,608-point k-mesh for the optics, 49 empty bands): 2.4 min on 16 vCPUs (Intel Xeon).", "r²SCAN single point with independent-particle optics (7 atoms, 75 k-points, 49 empty bands, k·p interpolation between the k-points): 1.8 min on 4 vCPUs (Intel Xeon).", "Together these used 7.7 vCPU-hours."]}}